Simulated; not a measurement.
{"material": "amorphous BLaO₃ on 4H-SiC", "family": "amorphous insulators on GaN and silicon carbide", "design": {"channel": "4H-SiC", "host": "La", "guest": "B", "share": 0.5, "nitrogen": 0}, "what": "one periodic stack of amorphous BLaO₃ and 4H-SiC(0001), with two interfaces", "formula": "La20B20C120H24O72Si120", "method": "Quenched from the melt with the learned potential PET-MAD, and partly relaxed in r²SCAN with the channel's inner planes held. The barriers use this stack's line-up, HSE06 edges for the channel, and dielectric-dependent PBE0 edges for the vibrating glass. The channel is two mirrored halves, whose backs are capped with hydrogen and face each other across a gap.", "check_against_measurements": {"summary": "Barriers for holes were compared with 18 photoemission values from three groups, mostly of simple oxides on GaN. A change of insulator within one group's values was 0.63 eV off, against 1.03 eV for predicting no change, but among the metal oxides alone it was hardly better than predicting no change. Barriers for electrons failed the same check (1.6 eV off, no better than no change), and oxynitrides, the interface's own dipole and the other properties are unchecked.", "properties": {"barrier for holes": {"bar": "missed, with an error in a change of 0.63 eV, where 0.5 was allowed and predicting no change gives 1.03", "least_change_taken_as_resolved": "0.65 eV"}}, "failed": {"barrier for electrons": "an error in a change of 1.63 eV, against a bar of 0.50 and 1.60 for predicting no change"}}, "known_limit": "Against 12 measured cases on GaN and SiC, ten of this method's conduction edges were within about 0.8 eV, as often high as low. MgO's was about 3 eV too low, and that of an oxide of Al and Ti 1.5 eV too high. So a change in the barrier for electrons between insulators was no better than predicting none.", "caveats": ["By our own rule, a cell is partly crystallised if its cations' strongest Bragg peak is over half a perfect crystal's. Glassy ones have 0.15 to 0.4 of it, and some lie between.", "The hybrid's gaps of these glasses can miss those of real films by about 2 eV either way. Silica's is 9.9 eV against a measured 8.9 (Afanas'ev and Stesmans, 2000), and MgO's barriers on GaN are 2.3 eV for holes and 0.1 for electrons, against a measured 1.2 and 2.8 (Supardan and colleagues, 2019)."], "quench_ps": 13.8, "partly_crystallised": false, "strongest_bragg_peak_of_the_cations": 0.228, "barriers_ev": {"electrons": 1.234, "holes": 2.401}, "r2scan_gap_at_one_k_point_ev": 1.466, "largest_force_left_ev_angstrom": 0.118, "structure_from_learned_potential": {"lattice_angstrom": [[9.228, 5.328, 0.0], [-9.228, 5.328, 0.0], [0.0, 0.0, 45.902]], "sites_fractional": [["Si", 0.9992, 0.4971, 0.5948], ["Si", 0.1589, 0.827, 0.599], ["Si", 0.0018, 0.0034, 0.597], ["Si", 0.1634, 0.3254, 0.5973], ["Si", 0.3295, 0.663, 0.5987], ["Si", 0.3308, 0.1656, 0.5968], ["Si", 0.5025, 0.5017, 0.5973], ["Si", 0.6621, 0.8268, 0.5982], ["Si", 0.4976, 0.9965, 0.5987], ["Si", 0.6679, 0.3378, 0.5971], ["Si", 0.8276, 0.6696, 0.5938], ["Si", 0.8328, 0.1729, 0.5982], ["C", 0.165, 0.665, 0.5837], ["C", 0.3298, 0.9955, 0.5849], ["C", 0.1659, 0.1649, 0.5821], ["C", 0.3307, 0.4961, 0.5851], ["C", 0.498, 0.8309, 0.5845], ["C", 0.4994, 0.3336, 0.5835], ["C", 0.6623, 0.6667, 0.5812], ["C", 0.83, 0.0008, 0.586], ["C", 0.6643, 0.1667, 0.5844], ["C", 0.8339, 0.5028, 0.5827], ["C", 0.9983, 0.8352, 0.5834], ["C", 0.9999, 0.3312, 0.5828], ["Si", 0.1669, 0.6669, 0.5424], ["Si", 0.3326, 0.9988, 0.543], ["Si", 0.1667, 0.1665, 0.5417], ["Si", 0.3328, 0.4992, 0.543], ["Si", 0.4997, 0.8329, 0.5429], ["Si", 0.4999, 0.3335, 0.5424], ["Si", 0.6654, 0.6668, 0.5412], ["Si", 0.8323, 0.0002, 0.5431], ["Si", 0.6659, 0.1663, 0.5427], ["Si", 0.8332, 0.5003, 0.5417], ["Si", 0.0005, 0.8344, 0.5422], ["Si", 0.0001, 0.3326, 0.5419], ["C", 0.1667, 0.5, 0.5286], ["C", 0.3333, 0.8333, 0.5286], ["C", 0.1667, 1.0, 0.5286], ["C", 0.3333, 0.3333, 0.5286], ["C", 0.5, 0.6667, 0.5286], ["C", 0.5, 0.1667, 0.5286], ["C", 0.6667, 0.5, 0.5286], ["C", 0.8333, 0.8333, 0.5286], ["C", 0.6667, 1.0, 0.5286], ["C", 0.8333, 0.3333, 0.5286], ["C", 0.0, 0.6667, 0.5286], ["C", 0.0, 0.1667, 0.5286], ["Si", 0.1667, 0.5, 0.4873], ["Si", 0.3333, 0.8333, 0.4873], ["Si", 0.1667, 1.0, 0.4873], ["Si", 0.3333, 0.3333, 0.4873], ["Si", 0.5, 0.6667, 0.4873], ["Si", 0.5, 0.1667, 0.4873], ["Si", 0.6667, 0.5, 0.4873], ["Si", 0.8333, 0.8333, 0.4873], ["Si", 0.6667, 1.0, 0.4873], ["Si", 0.8333, 0.3333, 0.4873], ["Si", 0.0, 0.6667, 0.4873], ["Si", 0.0, 0.1667, 0.4873], ["C", 0.1667, 0.6667, 0.4736], ["C", 0.3333, 0.0, 0.4736], ["C", 0.1667, 0.1667, 0.4736], ["C", 0.3333, 0.5, 0.4736], ["C", 0.5, 0.8333, 0.4736], ["C", 0.5, 0.3333, 0.4736], ["C", 0.6667, 0.6667, 0.4736], ["C", 0.8333, 0.0, 0.4736], ["C", 0.6667, 0.1667, 0.4736], ["C", 0.8333, 0.5, 0.4736], ["C", 0.0, 0.8333, 0.4736], ["C", 0.0, 0.3333, 0.4736], ["Si", 0.1667, 0.6667, 0.4324], ["Si", 0.3333, 0.0, 0.4324], ["Si", 0.1667, 0.1667, 0.4324], ["Si", 0.3333, 0.5, 0.4324], ["Si", 0.5, 0.8333, 0.4324], ["Si", 0.5, 0.3333, 0.4324], ["Si", 0.6667, 0.6667, 0.4324], ["Si", 0.8333, 0.0, 0.4324], ["Si", 0.6667, 0.1667, 0.4324], ["Si", 0.8333, 0.5, 0.4324], ["Si", 0.0, 0.8333, 0.4324], ["Si", 0.0, 0.3333, 0.4324], ["C", 1.0, 0.5, 0.4189], ["C", 0.1667, 0.8333, 0.4189], ["C", 0.0, 0.0, 0.4189], ["C", 0.1667, 0.3333, 0.4189], ["C", 0.3333, 0.6667, 0.4189], ["C", 0.3333, 0.1667, 0.4189], ["C", 0.5, 0.5, 0.4189], ["C", 0.6667, 0.8333, 0.4189], ["C", 0.5, 1.0, 0.4189], ["C", 0.6667, 0.3333, 0.4189], ["C", 0.8333, 0.6667, 0.4189], ["C", 0.8333, 0.1667, 0.4189], ["Si", 1.0, 0.5, 0.3776], ["Si", 0.1667, 0.8333, 0.3776], ["Si", 0.0, 0.0, 0.3776], ["Si", 0.1667, 0.3333, 0.3776], ["Si", 0.3333, 0.6667, 0.3776], ["Si", 0.3333, 0.1667, 0.3776], ["Si", 0.5, 0.5, 0.3776], ["Si", 0.6667, 0.8333, 0.3776], ["Si", 0.5, 1.0, 0.3776], ["Si", 0.6667, 0.3333, 0.3776], ["Si", 0.8333, 0.6667, 0.3776], ["Si", 0.8333, 0.1667, 0.3776], ["C", 0.1667, 0.6667, 0.3639], ["C", 0.3333, 0.0, 0.3639], ["C", 0.1667, 0.1667, 0.3639], ["C", 0.3333, 0.5, 0.3639], ["C", 0.5, 0.8333, 0.3639], ["C", 0.5, 0.3333, 0.3639], ["C", 0.6667, 0.6667, 0.3639], ["C", 0.8333, 0.0, 0.3639], ["C", 0.6667, 0.1667, 0.3639], ["C", 0.8333, 0.5, 0.3639], ["C", 0.0, 0.8333, 0.3639], ["C", 0.0, 0.3333, 0.3639], ["H", 0.1667, 0.6667, 0.3406], ["H", 0.3333, 0.0, 0.3406], ["H", 0.1667, 0.1667, 0.3406], ["H", 0.3333, 0.5, 0.3406], ["H", 0.5, 0.8333, 0.3406], ["H", 0.5, 0.3333, 0.3406], ["H", 0.6667, 0.6667, 0.3406], ["H", 0.8333, 0.0, 0.3406], ["H", 0.6667, 0.1667, 0.3406], ["H", 0.8333, 0.5, 0.3406], ["H", 0.0, 0.8333, 0.3406], ["H", 0.0, 0.3333, 0.3406], ["Si", 0.0011, 0.5018, 0.9983], ["Si", 0.1707, 0.8334, 0.9995], ["Si", 0.0059, 0.0039, 0.001], ["Si", 0.1608, 0.3259, 0.0007], ["Si", 0.3324, 0.6626, 0.0008], ["Si", 0.3353, 0.1681, 0.9989], ["Si", 0.497, 0.5019, 0.0021], ["Si", 0.6681, 0.8349, 0.0077], ["Si", 0.5019, 0.0046, 0.9981], ["Si", 0.6682, 0.336, 0.999], ["Si", 0.8353, 0.6694, 0.9992], ["Si", 0.832, 0.1692, 0.9984], ["C", 0.1689, 0.6661, 0.0134], ["C", 0.336, 0.0022, 0.0132], ["C", 0.1696, 0.1668, 0.0148], ["C", 0.3286, 0.4961, 0.0144], ["C", 0.4994, 0.8338, 0.0129], ["C", 0.501, 0.3362, 0.0131], ["C", 0.6668, 0.6672, 0.0143], ["C", 0.8357, 0.0024, 0.0133], ["C", 0.667, 0.1684, 0.0133], ["C", 0.8349, 0.5026, 0.0132], ["C", 0.0021, 0.835, 0.0131], ["C", 0.9985, 0.3333, 0.0132], ["Si", 0.1666, 0.6661, 0.0546], ["Si", 0.334, 0.001, 0.0543], ["Si", 0.1678, 0.1666, 0.0553], ["Si", 0.3314, 0.4985, 0.0554], ["Si", 0.4991, 0.8338, 0.0554], ["Si", 0.4999, 0.3331, 0.0546], ["Si", 0.667, 0.6661, 0.0559], ["Si", 0.8343, 0.0012, 0.0555], ["Si", 0.6668, 0.1677, 0.0543], ["Si", 0.834, 0.5002, 0.0543], ["Si", 0.001, 0.8336, 0.0545], ["Si", 0.9992, 0.3337, 0.0544], ["C", 0.1667, 0.5, 0.0684], ["C", 0.3333, 0.8333, 0.0684], ["C", 0.1667, 1.0, 0.0684], ["C", 0.3333, 0.3333, 0.0684], ["C", 0.5, 0.6667, 0.0684], ["C", 0.5, 0.1667, 0.0684], ["C", 0.6667, 0.5, 0.0684], ["C", 0.8333, 0.8333, 0.0684], ["C", 0.6667, 1.0, 0.0684], ["C", 0.8333, 0.3333, 0.0684], ["C", 0.0, 0.6667, 0.0684], ["C", 0.0, 0.1667, 0.0684], ["Si", 0.1667, 0.5, 0.1097], ["Si", 0.3333, 0.8333, 0.1097], ["Si", 0.1667, 1.0, 0.1097], ["Si", 0.3333, 0.3333, 0.1097], ["Si", 0.5, 0.6667, 0.1097], ["Si", 0.5, 0.1667, 0.1097], ["Si", 0.6667, 0.5, 0.1097], ["Si", 0.8333, 0.8333, 0.1097], ["Si", 0.6667, 1.0, 0.1097], ["Si", 0.8333, 0.3333, 0.1097], ["Si", 0.0, 0.6667, 0.1097], ["Si", 0.0, 0.1667, 0.1097], ["C", 0.1667, 0.6667, 0.1234], ["C", 0.3333, 0.0, 0.1234], ["C", 0.1667, 0.1667, 0.1234], ["C", 0.3333, 0.5, 0.1234], ["C", 0.5, 0.8333, 0.1234], ["C", 0.5, 0.3333, 0.1234], ["C", 0.6667, 0.6667, 0.1234], ["C", 0.8333, 0.0, 0.1234], ["C", 0.6667, 0.1667, 0.1234], ["C", 0.8333, 0.5, 0.1234], ["C", 0.0, 0.8333, 0.1234], ["C", 0.0, 0.3333, 0.1234], ["Si", 0.1667, 0.6667, 0.1646], ["Si", 0.3333, 0.0, 0.1646], ["Si", 0.1667, 0.1667, 0.1646], ["Si", 0.3333, 0.5, 0.1646], ["Si", 0.5, 0.8333, 0.1646], ["Si", 0.5, 0.3333, 0.1646], ["Si", 0.6667, 0.6667, 0.1646], ["Si", 0.8333, 0.0, 0.1646], ["Si", 0.6667, 0.1667, 0.1646], ["Si", 0.8333, 0.5, 0.1646], ["Si", 0.0, 0.8333, 0.1646], ["Si", 0.0, 0.3333, 0.1646], ["C", 1.0, 0.5, 0.1782], ["C", 0.1667, 0.8333, 0.1782], ["C", 0.0, 0.0, 0.1782], ["C", 0.1667, 0.3333, 0.1782], ["C", 0.3333, 0.6667, 0.1782], ["C", 0.3333, 0.1667, 0.1782], ["C", 0.5, 0.5, 0.1782], ["C", 0.6667, 0.8333, 0.1782], ["C", 0.5, 1.0, 0.1782], ["C", 0.6667, 0.3333, 0.1782], ["C", 0.8333, 0.6667, 0.1782], ["C", 0.8333, 0.1667, 0.1782], ["Si", 1.0, 0.5, 0.2194], ["Si", 0.1667, 0.8333, 0.2194], ["Si", 0.0, 0.0, 0.2194], ["Si", 0.1667, 0.3333, 0.2194], ["Si", 0.3333, 0.6667, 0.2194], ["Si", 0.3333, 0.1667, 0.2194], ["Si", 0.5, 0.5, 0.2194], ["Si", 0.6667, 0.8333, 0.2194], ["Si", 0.5, 1.0, 0.2194], ["Si", 0.6667, 0.3333, 0.2194], ["Si", 0.8333, 0.6667, 0.2194], ["Si", 0.8333, 0.1667, 0.2194], ["C", 0.1667, 0.6667, 0.2332], ["C", 0.3333, 0.0, 0.2332], ["C", 0.1667, 0.1667, 0.2332], ["C", 0.3333, 0.5, 0.2332], ["C", 0.5, 0.8333, 0.2332], ["C", 0.5, 0.3333, 0.2332], ["C", 0.6667, 0.6667, 0.2332], ["C", 0.8333, 0.0, 0.2332], ["C", 0.6667, 0.1667, 0.2332], ["C", 0.8333, 0.5, 0.2332], ["C", 0.0, 0.8333, 0.2332], ["C", 0.0, 0.3333, 0.2332], ["H", 0.1667, 0.6667, 0.2565], ["H", 0.3333, 0.0, 0.2565], ["H", 0.1667, 0.1667, 0.2565], ["H", 0.3333, 0.5, 0.2565], ["H", 0.5, 0.8333, 0.2565], ["H", 0.5, 0.3333, 0.2565], ["H", 0.6667, 0.6667, 0.2565], ["H", 0.8333, 0.0, 0.2565], ["H", 0.6667, 0.1667, 0.2565], ["H", 0.8333, 0.5, 0.2565], ["H", 0.0, 0.8333, 0.2565], ["H", 0.0, 0.3333, 0.2565], ["B", 0.3071, 0.2828, 0.8007], ["O", 0.8034, 0.677, 0.6294], ["O", 0.3172, 0.9535, 0.6959], ["O", 0.1275, 0.7977, 0.6339], ["O", 0.1035, 0.6765, 0.8642], ["B", 0.4342, 0.9795, 0.8028], ["B", 0.0478, 0.7476, 0.8799], ["O", 0.1756, 0.8285, 0.9649], ["O", 0.9037, 0.2122, 0.8754], ["O", 0.5417, 0.2993, 0.707], ["O", 0.9569, 0.4234, 0.9031], ["O", 0.9003, 0.4756, 0.7708], ["La", 0.6707, 0.1321, 0.9269], ["O", 0.0479, 0.7328, 0.9106], ["O", 0.2034, 0.5514, 0.7519], ["La", 0.4593, 0.3524, 0.9245], ["La", 0.4302, 0.802, 0.6714], ["O", 0.1116, 0.4824, 0.8169], ["O", 0.6219, 0.2979, 0.9062], ["O", 0.3644, 0.43, 0.8007], ["O", 0.4118, 0.7456, 0.8785], ["O", 0.5858, 0.3758, 0.7561], ["La", 0.209, 0.6287, 0.9129], ["La", 0.4986, 0.1889, 0.6608], ["O", 0.435, 0.9169, 0.7762], ["B", 0.0997, 0.1585, 0.6466], ["O", 0.1919, 0.3436, 0.712], ["O", 0.2637, 0.2088, 0.7746], ["O", 0.9112, 0.9381, 0.8486], ["O", 0.3255, 0.6627, 0.6338], ["O", 0.5163, 0.6712, 0.7035], ["B", 0.6105, 0.4721, 0.8418], ["La", 0.7491, 0.0437, 0.8348], ["B", 0.898, 0.3449, 0.647], ["O", 0.6363, 0.5512, 0.7208], ["B", 0.1899, 0.8292, 0.6992], ["O", 0.8455, 0.2104, 0.6343], ["La", 0.9021, 0.5319, 0.8349], ["O", 0.3852, 0.5422, 0.9228], ["O", 0.6807, 0.3512, 0.6324], ["B", 0.078, 0.1664, 0.9502], ["O", 0.1695, 0.6946, 0.6939], ["B", 0.4518, 0.8856, 0.885], ["O", 0.5083, 0.4715, 0.8599], ["O", 0.6532, 0.3689, 0.8453], ["B", 0.9989, 0.3492, 0.8854], ["O", 0.8211, 0.6729, 0.9646], ["O", 0.5488, 0.7838, 0.8178], ["B", 0.0557, 0.8724, 0.7361], ["B", 0.6094, 0.6253, 0.6974], ["B", 0.8523, 0.3325, 0.7765], ["O", 0.5077, 0.0027, 0.9633], ["B", 0.0901, 0.2147, 0.6997], ["O", 0.3648, 0.9154, 0.9025], ["La", 0.3685, 0.4797, 0.7489], ["O", 0.585, 0.7092, 0.7693], ["O", 0.3004, 0.9408, 0.8148], ["O", 0.0037, 0.5095, 0.9632], ["O", 0.3275, 0.1718, 0.632], ["O", 0.8311, 0.1603, 0.9636], ["B", 0.5894, 0.4031, 0.7273], ["O", 0.347, 0.6479, 0.9647], ["La", 0.4556, 0.1463, 0.8578], ["La", 0.1902, 0.9742, 0.928], ["La", 0.3715, 0.5702, 0.8428], ["O", 0.6546, 0.7913, 0.6341], ["La", 0.7641, 0.6248, 0.773], ["O", 0.693, 0.6506, 0.6734], ["La", 0.9449, 0.6391, 0.663], ["O", 0.4878, 0.5237, 0.9664], ["O", 0.6874, 0.5725, 0.8203], ["O", 0.5819, 0.0038, 0.876], ["La", 0.0059, 0.406, 0.7212], ["O", 0.9372, 0.8696, 0.7478], ["O", 0.3176, 0.1777, 0.8931], ["O", 0.0963, 0.9109, 0.8718], ["O", 0.1444, 0.291, 0.633], ["O", 0.0855, 0.1546, 0.9214], ["O", 0.148, 0.4151, 0.8785], ["O", 0.5374, 0.5291, 0.6325], ["La", 0.1196, 0.178, 0.8692], ["O", 0.0206, 0.027, 0.6327], ["La", 0.0891, 0.9874, 0.7976], ["O", 0.9835, 0.4748, 0.631], ["B", 0.6639, 0.6613, 0.642], ["O", 0.4994, 0.9936, 0.6348], ["O", 0.578, 0.9972, 0.7153], ["La", 0.8399, 0.5234, 0.9313], ["O", 0.059, 0.8288, 0.7076], ["O", 0.5595, 0.0787, 0.816], ["O", 0.9878, 0.7328, 0.8014], ["O", 0.1753, 0.9059, 0.7533], ["O", 0.2822, 0.2016, 0.8265], ["B", 0.9524, 0.8524, 0.8618], ["B", 0.0191, 0.3371, 0.814], ["O", 0.8104, 0.2303, 0.7556], ["La", 0.1876, 0.7092, 0.7833], ["O", 0.7636, 0.9278, 0.7902], ["B", 0.4065, 0.5727, 0.9509], ["O", 0.1175, 0.1535, 0.6762], ["O", 0.887, 0.707, 0.8691], ["O", 0.0335, 0.2219, 0.8199], ["O", 0.1478, 0.2993, 0.965], ["O", 0.8875, 0.3736, 0.6757], ["O", 0.6639, 0.3374, 0.9637], ["B", 0.6263, 0.8027, 0.7928], ["O", 0.3351, 0.1736, 0.9633], ["La", 0.7522, 0.9792, 0.7373], ["La", 0.4528, 0.0829, 0.7398], ["O", 0.0204, 0.0322, 0.9654], ["O", 0.8698, 0.2982, 0.8061], ["O", 0.9536, 0.1554, 0.7119]]}, "structure_after_r2scan": {"lattice_angstrom": [[9.228, 5.328, 0.0], [-9.228, 5.328, 0.0], [0.0, 0.0, 45.902]], "sites_fractional": [["Si", 0.9994, 0.4973, 0.5946], ["Si", 0.1604, 0.8279, 0.5985], ["Si", 0.0032, 0.0039, 0.597], ["Si", 0.1652, 0.3265, 0.5969], ["Si", 0.3307, 0.6636, 0.5985], ["Si", 0.3308, 0.1659, 0.5956], ["Si", 0.5037, 0.5018, 0.5971], ["Si", 0.6641, 0.8271, 0.5981], ["Si", 0.4993, 0.9969, 0.5986], ["Si", 0.6664, 0.3351, 0.5973], ["Si", 0.8294, 0.6688, 0.5935], ["Si", 0.8341, 0.1737, 0.5984], ["C", 0.1658, 0.6651, 0.5835], ["C", 0.3313, 0.9961, 0.5846], ["C", 0.1658, 0.1652, 0.5815], ["C", 0.3323, 0.497, 0.5849], ["C", 0.4996, 0.8311, 0.5846], ["C", 0.5, 0.3338, 0.5832], ["C", 0.664, 0.6669, 0.5811], ["C", 0.8314, 0.0012, 0.5863], ["C", 0.6655, 0.1662, 0.5842], ["C", 0.8334, 0.5013, 0.5828], ["C", 0.9993, 0.8355, 0.5832], ["C", 0.0012, 0.3319, 0.5828], ["Si", 0.167, 0.6667, 0.5424], ["Si", 0.3328, 0.9986, 0.5429], ["Si", 0.1665, 0.1664, 0.5415], ["Si", 0.3331, 0.4992, 0.5429], ["Si", 0.5001, 0.8329, 0.5429], ["Si", 0.5001, 0.3337, 0.5423], ["Si", 0.6656, 0.6668, 0.5412], ["Si", 0.8324, 0.0002, 0.5432], ["Si", 0.6662, 0.1661, 0.5428], ["Si", 0.8329, 0.4999, 0.5418], ["Si", 0.0006, 0.8345, 0.5421], ["Si", 0.0003, 0.3327, 0.542], ["C", 0.1667, 0.5, 0.5286], ["C", 0.3333, 0.8333, 0.5286], ["C", 0.1667, 1.0, 0.5286], ["C", 0.3333, 0.3333, 0.5286], ["C", 0.5, 0.6667, 0.5286], ["C", 0.5, 0.1667, 0.5286], ["C", 0.6667, 0.5, 0.5286], ["C", 0.8333, 0.8333, 0.5286], ["C", 0.6667, 1.0, 0.5286], ["C", 0.8333, 0.3333, 0.5286], ["C", 0.0, 0.6667, 0.5286], ["C", 0.0, 0.1667, 0.5286], ["Si", 0.1667, 0.5, 0.4873], ["Si", 0.3333, 0.8333, 0.4873], ["Si", 0.1667, 1.0, 0.4873], ["Si", 0.3333, 0.3333, 0.4873], ["Si", 0.5, 0.6667, 0.4873], ["Si", 0.5, 0.1667, 0.4873], ["Si", 0.6667, 0.5, 0.4873], ["Si", 0.8333, 0.8333, 0.4873], ["Si", 0.6667, 1.0, 0.4873], ["Si", 0.8333, 0.3333, 0.4873], ["Si", 0.0, 0.6667, 0.4873], ["Si", 0.0, 0.1667, 0.4873], ["C", 0.1667, 0.6667, 0.4736], ["C", 0.3333, 0.0, 0.4736], ["C", 0.1667, 0.1667, 0.4736], ["C", 0.3333, 0.5, 0.4736], ["C", 0.5, 0.8333, 0.4736], ["C", 0.5, 0.3333, 0.4736], ["C", 0.6667, 0.6667, 0.4736], ["C", 0.8333, 0.0, 0.4736], ["C", 0.6667, 0.1667, 0.4736], ["C", 0.8333, 0.5, 0.4736], ["C", 0.0, 0.8333, 0.4736], ["C", 0.0, 0.3333, 0.4736], ["Si", 0.1667, 0.6667, 0.4324], ["Si", 0.3333, 0.0, 0.4324], ["Si", 0.1667, 0.1667, 0.4324], ["Si", 0.3333, 0.5, 0.4324], ["Si", 0.5, 0.8333, 0.4324], ["Si", 0.5, 0.3333, 0.4324], ["Si", 0.6667, 0.6667, 0.4324], ["Si", 0.8333, 0.0, 0.4324], ["Si", 0.6667, 0.1667, 0.4324], ["Si", 0.8333, 0.5, 0.4324], ["Si", 0.0, 0.8333, 0.4324], ["Si", 0.0, 0.3333, 0.4324], ["C", 1.0, 0.5, 0.4189], ["C", 0.1667, 0.8333, 0.4189], ["C", 0.0, 0.0, 0.4189], ["C", 0.1667, 0.3333, 0.4189], ["C", 0.3333, 0.6667, 0.4189], ["C", 0.3333, 0.1667, 0.4189], ["C", 0.5, 0.5, 0.4189], ["C", 0.6667, 0.8333, 0.4189], ["C", 0.5, 1.0, 0.4189], ["C", 0.6667, 0.3333, 0.4189], ["C", 0.8333, 0.6667, 0.4189], ["C", 0.8333, 0.1667, 0.4189], ["Si", 1.0, 0.5, 0.3776], ["Si", 0.1667, 0.8333, 0.3776], ["Si", 0.0, 0.0, 0.3776], ["Si", 0.1667, 0.3333, 0.3776], ["Si", 0.3333, 0.6667, 0.3776], ["Si", 0.3333, 0.1667, 0.3776], ["Si", 0.5, 0.5, 0.3776], ["Si", 0.6667, 0.8333, 0.3776], ["Si", 0.5, 1.0, 0.3776], ["Si", 0.6667, 0.3333, 0.3776], ["Si", 0.8333, 0.6667, 0.3776], ["Si", 0.8333, 0.1667, 0.3776], ["C", 0.1667, 0.6667, 0.3639], ["C", 0.3333, 0.0, 0.3639], ["C", 0.1667, 0.1667, 0.3639], ["C", 0.3333, 0.5, 0.3639], ["C", 0.5, 0.8333, 0.3639], ["C", 0.5, 0.3333, 0.3639], ["C", 0.6667, 0.6667, 0.3639], ["C", 0.8333, 0.0, 0.3639], ["C", 0.6667, 0.1667, 0.3639], ["C", 0.8333, 0.5, 0.3639], ["C", 0.0, 0.8333, 0.3639], ["C", 0.0, 0.3333, 0.3639], ["H", 0.1667, 0.6667, 0.3406], ["H", 0.3333, 0.0, 0.3406], ["H", 0.1667, 0.1667, 0.3406], ["H", 0.3333, 0.5, 0.3406], ["H", 0.5, 0.8333, 0.3406], ["H", 0.5, 0.3333, 0.3406], ["H", 0.6667, 0.6667, 0.3406], ["H", 0.8333, 0.0, 0.3406], ["H", 0.6667, 0.1667, 0.3406], ["H", 0.8333, 0.5, 0.3406], ["H", 0.0, 0.8333, 0.3406], ["H", 0.0, 0.3333, 0.3406], ["Si", 0.0022, 0.5013, 0.9982], ["Si", 0.17, 0.833, 0.9992], ["Si", 0.0055, 0.003, 0.0008], ["Si", 0.1605, 0.3253, 0.0005], ["Si", 0.3326, 0.6627, 0.0006], ["Si", 0.3353, 0.1679, 0.999], ["Si", 0.4971, 0.502, 0.0023], ["Si", 0.6682, 0.8346, 0.0078], ["Si", 0.5009, 0.0028, 0.9985], ["Si", 0.668, 0.3352, 0.9987], ["Si", 0.8346, 0.6686, 0.9988], ["Si", 0.8316, 0.1682, 0.9984], ["C", 0.1691, 0.6662, 0.0133], ["C", 0.3352, 0.0015, 0.0133], ["C", 0.1693, 0.1665, 0.0147], ["C", 0.3281, 0.4956, 0.0142], ["C", 0.4993, 0.8329, 0.0132], ["C", 0.5013, 0.3362, 0.013], ["C", 0.667, 0.667, 0.0144], ["C", 0.8358, 0.0019, 0.0134], ["C", 0.6666, 0.1677, 0.0132], ["C", 0.8351, 0.5019, 0.0129], ["C", 0.0014, 0.8342, 0.0129], ["C", 0.9985, 0.3328, 0.0131], ["Si", 0.1667, 0.666, 0.0544], ["Si", 0.3338, 0.0009, 0.0542], ["Si", 0.1677, 0.1664, 0.0551], ["Si", 0.3309, 0.4981, 0.0552], ["Si", 0.4991, 0.8335, 0.0554], ["Si", 0.4999, 0.3331, 0.0545], ["Si", 0.6672, 0.6662, 0.0559], ["Si", 0.8343, 0.001, 0.0555], ["Si", 0.6668, 0.1677, 0.0542], ["Si", 0.8342, 0.5001, 0.054], ["Si", 0.0008, 0.8334, 0.0543], ["Si", 0.9992, 0.3336, 0.0543], ["C", 0.1667, 0.5, 0.0684], ["C", 0.3333, 0.8333, 0.0684], ["C", 0.1667, 1.0, 0.0684], ["C", 0.3333, 0.3333, 0.0684], ["C", 0.5, 0.6667, 0.0684], ["C", 0.5, 0.1667, 0.0684], ["C", 0.6667, 0.5, 0.0684], ["C", 0.8333, 0.8333, 0.0684], ["C", 0.6667, 1.0, 0.0684], ["C", 0.8333, 0.3333, 0.0684], ["C", 0.0, 0.6667, 0.0684], ["C", 0.0, 0.1667, 0.0684], ["Si", 0.1667, 0.5, 0.1097], ["Si", 0.3333, 0.8333, 0.1097], ["Si", 0.1667, 1.0, 0.1097], ["Si", 0.3333, 0.3333, 0.1097], ["Si", 0.5, 0.6667, 0.1097], ["Si", 0.5, 0.1667, 0.1097], ["Si", 0.6667, 0.5, 0.1097], ["Si", 0.8333, 0.8333, 0.1097], ["Si", 0.6667, 1.0, 0.1097], ["Si", 0.8333, 0.3333, 0.1097], ["Si", 0.0, 0.6667, 0.1097], ["Si", 0.0, 0.1667, 0.1097], ["C", 0.1667, 0.6667, 0.1234], ["C", 0.3333, 0.0, 0.1234], ["C", 0.1667, 0.1667, 0.1234], ["C", 0.3333, 0.5, 0.1234], ["C", 0.5, 0.8333, 0.1234], ["C", 0.5, 0.3333, 0.1234], ["C", 0.6667, 0.6667, 0.1234], ["C", 0.8333, 0.0, 0.1234], ["C", 0.6667, 0.1667, 0.1234], ["C", 0.8333, 0.5, 0.1234], ["C", 0.0, 0.8333, 0.1234], ["C", 0.0, 0.3333, 0.1234], ["Si", 0.1667, 0.6667, 0.1646], ["Si", 0.3333, 0.0, 0.1646], ["Si", 0.1667, 0.1667, 0.1646], ["Si", 0.3333, 0.5, 0.1646], ["Si", 0.5, 0.8333, 0.1646], ["Si", 0.5, 0.3333, 0.1646], ["Si", 0.6667, 0.6667, 0.1646], ["Si", 0.8333, 0.0, 0.1646], ["Si", 0.6667, 0.1667, 0.1646], ["Si", 0.8333, 0.5, 0.1646], ["Si", 0.0, 0.8333, 0.1646], ["Si", 0.0, 0.3333, 0.1646], ["C", 1.0, 0.5, 0.1782], ["C", 0.1667, 0.8333, 0.1782], ["C", 0.0, 0.0, 0.1782], ["C", 0.1667, 0.3333, 0.1782], ["C", 0.3333, 0.6667, 0.1782], ["C", 0.3333, 0.1667, 0.1782], ["C", 0.5, 0.5, 0.1782], ["C", 0.6667, 0.8333, 0.1782], ["C", 0.5, 1.0, 0.1782], ["C", 0.6667, 0.3333, 0.1782], ["C", 0.8333, 0.6667, 0.1782], ["C", 0.8333, 0.1667, 0.1782], ["Si", 1.0, 0.5, 0.2194], ["Si", 0.1667, 0.8333, 0.2194], ["Si", 0.0, 0.0, 0.2194], ["Si", 0.1667, 0.3333, 0.2194], ["Si", 0.3333, 0.6667, 0.2194], ["Si", 0.3333, 0.1667, 0.2194], ["Si", 0.5, 0.5, 0.2194], ["Si", 0.6667, 0.8333, 0.2194], ["Si", 0.5, 1.0, 0.2194], ["Si", 0.6667, 0.3333, 0.2194], ["Si", 0.8333, 0.6667, 0.2194], ["Si", 0.8333, 0.1667, 0.2194], ["C", 0.1667, 0.6667, 0.2332], ["C", 0.3333, 0.0, 0.2332], ["C", 0.1667, 0.1667, 0.2332], ["C", 0.3333, 0.5, 0.2332], ["C", 0.5, 0.8333, 0.2332], ["C", 0.5, 0.3333, 0.2332], ["C", 0.6667, 0.6667, 0.2332], ["C", 0.8333, 0.0, 0.2332], ["C", 0.6667, 0.1667, 0.2332], ["C", 0.8333, 0.5, 0.2332], ["C", 0.0, 0.8333, 0.2332], ["C", 0.0, 0.3333, 0.2332], ["H", 0.1667, 0.6667, 0.2565], ["H", 0.3333, 0.0, 0.2565], ["H", 0.1667, 0.1667, 0.2565], ["H", 0.3333, 0.5, 0.2565], ["H", 0.5, 0.8333, 0.2565], ["H", 0.5, 0.3333, 0.2565], ["H", 0.6667, 0.6667, 0.2565], ["H", 0.8333, 0.0, 0.2565], ["H", 0.6667, 0.1667, 0.2565], ["H", 0.8333, 0.5, 0.2565], ["H", 0.0, 0.8333, 0.2565], ["H", 0.0, 0.3333, 0.2565], ["B", 0.3294, 0.2904, 0.8022], ["O", 0.8069, 0.6751, 0.6291], ["O", 0.337, 0.9484, 0.6955], ["O", 0.1303, 0.8014, 0.6334], ["O", 0.1237, 0.6945, 0.8648], ["B", 0.4498, 0.9874, 0.8036], ["B", 0.0574, 0.7568, 0.8802], ["O", 0.1739, 0.8277, 0.9646], ["O", 0.9189, 0.2262, 0.8724], ["O", 0.536, 0.2934, 0.7072], ["O", 0.9688, 0.4385, 0.8994], ["O", 0.9378, 0.4859, 0.766], ["La", 0.6644, 0.1259, 0.9281], ["O", 0.0521, 0.738, 0.9107], ["O", 0.2345, 0.5596, 0.7501], ["La", 0.4678, 0.3556, 0.9261], ["La", 0.4503, 0.8008, 0.6703], ["O", 0.1396, 0.4928, 0.8163], ["O", 0.625, 0.296, 0.9059], ["O", 0.3875, 0.4375, 0.8013], ["O", 0.4217, 0.7519, 0.8781], ["O", 0.6262, 0.3727, 0.7548], ["La", 0.22, 0.6374, 0.9122], ["La", 0.4841, 0.1818, 0.6607], ["O", 0.4548, 0.9229, 0.7776], ["B", 0.1209, 0.1618, 0.6455], ["O", 0.2212, 0.3432, 0.7118], ["O", 0.2904, 0.2143, 0.7762], ["O", 0.9224, 0.9422, 0.8468], ["O", 0.3285, 0.6638, 0.6336], ["O", 0.5183, 0.6528, 0.7031], ["B", 0.641, 0.4776, 0.8423], ["La", 0.764, 0.0533, 0.8334], ["B", 0.902, 0.3475, 0.6471], ["O", 0.6549, 0.5472, 0.7203], ["B", 0.2078, 0.8253, 0.6992], ["O", 0.8484, 0.2133, 0.6343], ["La", 0.931, 0.538, 0.8358], ["O", 0.3947, 0.548, 0.9225], ["O", 0.6711, 0.3397, 0.6326], ["B", 0.0782, 0.1653, 0.95], ["O", 0.1826, 0.6897, 0.6933], ["B", 0.4662, 0.8925, 0.8849], ["O", 0.5374, 0.4754, 0.8603], ["O", 0.6862, 0.3768, 0.8466], ["B", 0.0137, 0.3602, 0.8835], ["O", 0.8185, 0.6691, 0.9641], ["O", 0.5652, 0.7824, 0.8168], ["B", 0.08, 0.8764, 0.7363], ["B", 0.6186, 0.6168, 0.6973], ["B", 0.8871, 0.3441, 0.7736], ["O", 0.5042, 0.9958, 0.9636], ["B", 0.1216, 0.2174, 0.6983], ["O", 0.3825, 0.926, 0.9029], ["La", 0.3925, 0.4813, 0.7488], ["O", 0.6142, 0.711, 0.769], ["O", 0.3142, 0.948, 0.8144], ["O", 0.0077, 0.5071, 0.9629], ["O", 0.3219, 0.1716, 0.6307], ["O", 0.8301, 0.1572, 0.9635], ["B", 0.6084, 0.3989, 0.7268], ["O", 0.349, 0.6493, 0.9643], ["La", 0.4782, 0.1635, 0.86], ["La", 0.1946, 0.9781, 0.9284], ["La", 0.4015, 0.5756, 0.8437], ["O", 0.6582, 0.7906, 0.6342], ["La", 0.7897, 0.6236, 0.7726], ["O", 0.7028, 0.6498, 0.6731], ["La", 0.9562, 0.6477, 0.6629], ["O", 0.4902, 0.5259, 0.9665], ["O", 0.7118, 0.5717, 0.8197], ["O", 0.5976, 0.0081, 0.876], ["La", 0.0378, 0.4129, 0.7183], ["O", 0.9617, 0.8735, 0.7484], ["O", 0.326, 0.1852, 0.894], ["O", 0.1045, 0.9201, 0.8724], ["O", 0.151, 0.2927, 0.6325], ["O", 0.0852, 0.1533, 0.9211], ["O", 0.1635, 0.4231, 0.8782], ["O", 0.541, 0.5293, 0.6324], ["La", 0.1287, 0.181, 0.8692], ["O", 0.0271, 0.0298, 0.6327], ["La", 0.1204, 0.9905, 0.7985], ["O", 0.9832, 0.4772, 0.6308], ["B", 0.6692, 0.6592, 0.6418], ["O", 0.5016, 0.9943, 0.6346], ["O", 0.6014, 0.9898, 0.7158], ["La", 0.8491, 0.5233, 0.9317], ["O", 0.0797, 0.8299, 0.7078], ["O", 0.5731, 0.0888, 0.8169], ["O", 0.011, 0.731, 0.8006], ["O", 0.2018, 0.9122, 0.7528], ["O", 0.3044, 0.2125, 0.8283], ["B", 0.9622, 0.8583, 0.8611], ["B", 0.0457, 0.3473, 0.8128], ["O", 0.8466, 0.238, 0.7535], ["La", 0.2112, 0.7095, 0.7818], ["O", 0.774, 0.94, 0.789], ["B", 0.4103, 0.5753, 0.9509], ["O", 0.1559, 0.1621, 0.6747], ["O", 0.9008, 0.7132, 0.8679], ["O", 0.0574, 0.231, 0.8188], ["O", 0.1476, 0.2985, 0.9646], ["O", 0.8971, 0.3793, 0.6758], ["O", 0.6641, 0.3352, 0.9632], ["B", 0.6453, 0.8066, 0.7919], ["O", 0.3365, 0.1743, 0.9634], ["La", 0.7882, 0.9904, 0.7369], ["La", 0.4799, 0.08, 0.7393], ["O", 0.0207, 0.0306, 0.9651], ["O", 0.8987, 0.3126, 0.8037], ["O", 0.9821, 0.1584, 0.7084]]}, "definitions": "The barrier for holes is the channel's valence edge less the insulator's, and that for electrons is the insulator's conduction edge less the channel's. By our own rule, the glass's valence edge passes over one filled level for every 20 anions, which in oxides usually puts it 0.2 to 0.7 eV under the highest, and with nitrogen can put it further. Its conduction edge passes over up to as many empty levels that are spread over fewer than ten atoms.", "run_times": ["r²SCAN and HSE06 on the channel's crystal (8 atoms): 8 s on 16 vCPUs (Intel Xeon).", "melt, quench and vibrations of the glass with PET-MAD, 6 runs (105 atoms): 2,543 to 3,599 s each on 4 vCPUs (AMD EPYC).", "r²SCAN relaxation of the glass in the DFT code, 6 runs (105 atoms): 509 to 1,582 s each on 16 vCPUs (AMD EPYC, Intel Xeon).", "levels of the glass in the DFT code, once with HSE06 and twice with dielectric-dependent PBE0, 6 runs (105 atoms): 310 to 677 s each on 16 vCPUs (AMD EPYC, Intel Xeon).", "melt and quench of the insulator on the channel with PET-MAD, 10 runs (280 atoms): 1,068 to 3,169 s each on 16 vCPUs (AMD EPYC, Intel Xeon).", "r²SCAN relaxation of the stack in the DFT code, 10 runs (376 atoms): 265 to 676 s each on 16 vCPUs (Intel Xeon)."]}